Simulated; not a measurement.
{"formula": "K2In2B2P4O16(OH)2", "space_group": "P-1", "property": "surface energy and band edges", "of": {"face": "(0 1 1)", "termination": "O, with K at 0.27 Å beneath it as cut"}, "method": {"name": "r²SCAN on a slab, with HSE06 for the band edges that are marked so", "program": "dft", "known_error": "In our tests on ten faces, ionisation energies were on average 0.4 eV off in HSE06 and 0.8 in r²SCAN, and up to 1.1 and 1.7 too low (MgO), and seven faces' affinities 0.3 and 0.4 eV off on average, and up to 0.9 and 1.2; the surface energy is untested."}, "notes": ["The cut parts groups that share a corner in the crystal, and leaves the bridging O on only one of them. Such a face may bond again in a way that wasn't found, and lie much lower.", "The band edges are the crystal's own, and leave out the face's states in the gap.", "The cut breaks 9.8 K–O (2.78 to 2.93 Å) and 3.3 B–O (1.46 Å) bonds per nm², besides 3.3 H···O (2.19 Å) hydrogen bonds, for the two new faces together.", "The slab is bare and stoichiometric. A learned potential (PET-OMat) chose its cut and starting positions, from which r²SCAN relaxed it, with its middle held. A reconstruction may have been missed.", "The remaining notes are on the crystal's structure and ground state.", "The gap in r²SCAN is typically 20 to 30% too narrow, by our tests."], "caution": "Some of these results are doubtful; see the notes after them.", "values": {"surface_energy_J_per_m2": 0.61, "ionisation_energy_eV": 7.27, "electron_affinity_eV": 2.15, "ionisation_energy_hse06_eV": 8.16, "electron_affinity_hse06_eV": 1.84, "gap_at_face_eV": 3.89, "filled_surface_states_above_valence_top_eV": 1.23, "tensile_surface_stress_averaged_over_directions_N_per_m": -0.2, "outer_atoms_move_out_from_slab_middle_A": {"O": -0.08}}, "structure": {"cell": {"a": 5.273, "b": 8.216, "c": 8.475, "alpha": 88.57, "beta": 79.77, "gamma": 87.03}, "sites": [["K", "2i", 0.2207, 0.3252, 0.1127], ["In", "2i", 0.2245, 0.8071, 0.2001], ["H", "2i", 0.0686, 0.8648, 0.5227], ["B", "2i", 0.3927, 0.7347, 0.5572], ["P", "2i", 0.282, 0.9332, 0.8118], ["P", "2i", 0.3058, 0.4254, 0.6981], ["O", "2i", 0.0229, 0.9785, 0.7578], ["O", "2i", 0.0583, 0.3699, 0.7996], ["O", "2i", 0.2392, 0.8058, 0.9481], ["O", "2i", 0.2205, 0.8157, 0.4569], ["O", "2i", 0.2449, 0.6045, 0.6496], ["O", "2i", 0.3689, 0.3239, 0.5423], ["O", "2i", 0.4129, 0.0811, 0.8557], ["O", "2i", 0.4694, 0.5853, 0.2108], ["O", "2i", 0.4669, 0.849, 0.6682]], "relaxed_in": "r²SCAN", "starting_structure": "a calculated one from the Materials Project", "slab": {"atoms": 90, "thickness_A": 17.7, "surface_cell": {"a": 5.27, "b": 11.66, "gamma": 95.3}}}, "ground_state": {"method": "r²SCAN", "program": "dft", "energy_above_hull_meV_per_atom": 0, "magnetic_order": "none"}, "notes_on_the_results": {"notes": ["The face's states suggest that broken B–O bonds are left dangling, and a face that rebonds can have a far lower energy and other band edges."]}, "run_times": {"this_property": ["The learned potential PET-OMat, first guess at the structure, which DFT may not use (30 atoms): 22 s on 4 vCPUs (Intel Xeon).", "The learned potential PET-OMat, screening and relaxations of candidate slabs, 4 runs: from 5.0 min (at most 128 atoms, 1 face) to 17 min (at most 128 atoms, 13 faces) on 16 vCPUs (AMD EPYC), summing to 36 min.", "r²SCAN relaxation in a fixed cell, 6 runs (cell with vacuum): from 35 s (60 atoms, 8 k-points, 9 steps) to 2.1 min (120 atoms, 4 k-points, 15 steps) on 16 vCPUs (AMD EPYC), summing to 8.8 min.", "r²SCAN single point, 12 runs: from 9 s (30 atoms, 48 k-points) to 96 s (180 atoms, 6 k-points, cell with vacuum) on 16 vCPUs, summing to 5.8 min.", "r²SCAN single point with band energies, 3 runs (cell with vacuum): from 68 s (90 atoms, 8 k-points, bands at 22 k-points) to 3.2 min (180 atoms, 6 k-points, bands at 17 k-points) on 16 vCPUs (AMD EPYC), summing to 5.9 min.", "r²SCAN single point with band energies, 2 runs (30 atoms, bands at 1 k-point): 14 s (18 k-points) and 16 s (24 k-points) on 4 vCPUs (AMD EPYC).", "HSE06 single point with band energies (30 atoms, 18 k-points, bands at 2 k-points): 23 s on 16 vCPUs (AMD EPYC).", "HSE06 single point, 3 runs (cell with vacuum): from 62 s (60 atoms, 6 k-points) to 1.7 min (120 atoms, 2 k-points) on 16 vCPUs (AMD EPYC), summing to 4.1 min.", "Together these used 16 vCPU-hours.", "These runs were for 3 cuts of its faces together."]}}